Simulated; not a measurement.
{"subject": "Segregation of P in place of Ru to the coincidence interface of RuAl(110) with Si-terminated 3C-SiC(111)", "series": ["Guests in place of Ru at the coincidence interface of RuAl(110) with Si-terminated 3C-SiC(111), in which the guest changes", "P in place of Ru at the interfaces of RuAl (CsCl type), in which the other material or the faces that meet changes"], "method": "Plane-wave PAW r²SCAN, at a cutoff of 450 eV, with no spin–orbit coupling, zero-point energy or entropy. The periodic cell has 316 sites and one guest for every 1.64 nm² of the interface, 12.3 Å from its images. Its size is fixed, and its second interface, whose atoms are held, is 12.6 Å away across the RuAl. The learned potential PET-MAD proposed forms at the interface from 104 starts. r²SCAN relaxed 9 of those forms, mostly the likeliest to be lowest. The perfect crystal, in a cell of 128 sites, was searched likewise. Throughout, the perfect crystal included, the guest replaces one Ru atom. It may prefer another sort of site, which isn't compared here. A guest beside a vacancy wasn't tried, and a large one may lie lower there. Nor was it tried on the sites of the SiC or inside that, where it may lie lower. Relaxations ran to 0.015 eV/Å, looser than the program's default, on 3 k-points with a Gaussian smearing of 0.25 eV. Each energy is a single point on 15 k-points, at a smearing of 0.15 eV, with a search for lower electronic states, extrapolated to no smearing. In those the program solves a few k-points and interpolates to the rest, which isn't its default, and the search's trials take a coarser mesh. The other cells' meshes are about as dense. The other methods are such single points on r²SCAN's lowest structures, scaled to their own volume of RuAl: PBEsol (390 eV, lengths × 0.9975) and RPBE (390 eV, lengths × 1.0131). Neighbours are an element's atoms up to 1.25 times as far as its nearest. A segregation energy is a form's energy less that of the guest's lowest form in the perfect crystal, so a negative one means that the interface binds it. The perfect crystal's lowest form was also relaxed in r²SCAN in a cell of 432 sites. That changes its lowest energy by -0.10 eV in r²SCAN, and the segregation energies count from there. PBEsol and RPBE take r²SCAN's change. Whether the guest would dissolve or precipitate isn't tested.", "known_errors": "In our tests on 6 cases at interfaces, twice the area moved the lowest segregation energy by 0.04 eV on average (8% of the mean size, and at most 0.11 eV), and the change in the work of separation by 0.07 eV on average (8% of the mean size, and at most 0.18 eV). Harder searches on other potentials found a form over 0.05 eV lower, in the bulk or at the interface, in none of 20 random cases, and on the faces in 4 of 20. None of those tests had a compound wire or SiO2. ", "lab_check": "Too few measurements could be compared to pass or fail our segregation energies at interfaces. Against the only one, a loosely measured enthalpy at Al's interface with Al₂O₃, r²SCAN bound the guest too weakly, by 57% of the measured size.", "clean_interface": {"method": "r²SCAN", "surface_cells_of_wire_and_partner": [13, 20], "angle_between_their_shortest_lattice_vectors_deg": 16.1, "wire_strain_percent": 0, "partner_principal_strains_percent": [0.8, -1.3], "wire_thickness_A": 12.6, "partner_thickness_A": 10.4, "wire_atoms_in_a_full_layer": 26, "wire_atoms_added_at_the_interface": 0, "wires_outer_layers": [{"atoms": 26, "spacing_from_the_partners_first_layer_A": 2.27}], "pairs_across_the_interface": {"Al-C": {"shortest_A": 3.01}, "Al-Si": {"shortest_A": 2.57, "within_2.78_A": {"pairs_per_nm2": 5.5, "mean_A": 2.66}}, "Ru-C": {"shortest_A": 2.39, "within_2.66_A": {"pairs_per_nm2": 2.4, "mean_A": 2.45}}, "Ru-Si": {"shortest_A": 2.36, "within_3.08_A": {"pairs_per_nm2": 14.7, "mean_A": 2.55}}}, "work_of_separation_J_m2": 3.78, "work_of_parting_one_layer_within_the_wire_J_m2": 4.19, "found_by": "learned potentials' searches over translations and the number of the wire's formula units, with the lowest forms relaxed in r²SCAN. The orientation and termination were chosen, and the interface was kept sharp."}, "doubts": ["Some of these results are doubtful; see the notes after them."], "in_the_perfect_crystal": [{"form": "in place of Ru", "r²SCAN": {"site_without_the_guest": {"neighbours": "8 Al at a mean 2.58 Å and 6 Ru at a mean 2.98 Å", "Voronoi_volume_A3": 13.3}, "guest_to_neighbours_A": {"Al": [2.57, 2.65, 2.66, 2.7, 2.73, 2.78, 2.79, 2.87], "Ru": [2.71, 2.78, 2.8, 3.04, 3.06, 3.12]}, "guest_Voronoi_volume_A3": 14.4, "largest_move_of_the_host_A": 0.19, "guest_Bader_charge_e": -1.28, "guest_Hirshfeld_moment_muB": 0.0}, "PBEsol": {"guest_Hirshfeld_moment_muB": 0.0}, "RPBE": {"guest_Hirshfeld_moment_muB": 0.0}}], "at_the_interface": [{"form": "in place of Ru, 1.2 Å from the plane", "such_places_per_nm2": 0.61, "r²SCAN": {"site_without_the_guest": {"neighbours": "1 Si at a mean 2.37 Å, 6 Al at a mean 2.56 Å and 4 Ru at a mean 2.98 Å", "Voronoi_volume_A3": 13.8}, "guest_off_that_site_A": 0.4, "guest_to_neighbours_A": {"Si": [2.43], "Ru": [2.44, 2.74, 2.94], "Al": [2.45, 2.54, 2.61, 2.87, 2.9, 2.9]}, "guest_Voronoi_volume_A3": 14.8, "largest_move_of_the_host_A": 0.26, "guest_Bader_charge_e": -1.42, "guest_Hirshfeld_moment_muB": 0.0, "segregation_energy_eV": -0.91}, "PBEsol": {"guest_Hirshfeld_moment_muB": 0.0}, "RPBE": {"guest_Hirshfeld_moment_muB": 0.0}}, {"form": "in place of Ru, 1.1 Å from the plane", "such_places_per_nm2": 0.61, "r²SCAN": {"site_without_the_guest": {"neighbours": "1 Si at a mean 2.40 Å, 6 Al at a mean 2.60 Å, 4 Ru at a mean 2.96 Å and 2 C at a mean 3.27 Å", "Voronoi_volume_A3": 14.1}, "guest_off_that_site_A": 0.52, "guest_to_neighbours_A": {"Al": [2.38, 2.59, 2.6, 2.68, 2.83, 2.87], "Ru": [2.38, 2.59, 2.59], "Si": [2.95, 3.33, 3.67]}, "guest_Voronoi_volume_A3": 14.5, "largest_move_of_the_host_A": 0.26, "guest_Bader_charge_e": -1.11, "guest_Hirshfeld_moment_muB": 0.0, "segregation_energy_eV": -0.86}}, {"form": "in place of Ru, 1.2 Å from the plane", "such_places_per_nm2": 0.61, "r²SCAN": {"site_without_the_guest": {"neighbours": "1 Si at a mean 2.39 Å, 6 Al at a mean 2.58 Å, 4 Ru at a mean 2.96 Å and 3 C at a mean 3.54 Å", "Voronoi_volume_A3": 14.1}, "guest_to_neighbours_A": {"Si": [2.48], "Al": [2.56, 2.67, 2.67, 2.76, 2.77, 2.99], "Ru": [2.59, 2.82, 2.92, 2.95], "C": [3.31, 3.59, 3.67]}, "guest_Voronoi_volume_A3": 15.2, "largest_move_of_the_host_A": 0.26, "guest_Bader_charge_e": -1.33, "guest_Hirshfeld_moment_muB": 0.0, "segregation_energy_eV": -0.86}}, {"form": "in place of Ru, 1.1 Å from the plane", "such_places_per_nm2": 0.61, "r²SCAN": {"site_without_the_guest": {"neighbours": "1 Si at a mean 2.40 Å, 6 Al at a mean 2.58 Å, 4 Ru at a mean 3.03 Å and 4 C at a mean 3.63 Å", "Voronoi_volume_A3": 14.1}, "guest_off_that_site_A": 0.62, "guest_to_neighbours_A": {"Si": [2.34], "Al": [2.44, 2.55, 2.66, 2.79, 3.0], "Ru": [2.49, 2.58], "C": [3.22, 3.44, 3.56]}, "guest_Voronoi_volume_A3": 15.2, "largest_move_of_the_host_A": 0.47, "guest_Bader_charge_e": -1.47, "guest_Hirshfeld_moment_muB": 0.0, "segregation_energy_eV": -0.83}}, {"form": "in place of Ru, 1.1 Å from the plane", "such_places_per_nm2": 0.61, "r²SCAN": {"site_without_the_guest": {"neighbours": "1 Si at a mean 2.36 Å, 6 Al at a mean 2.60 Å, 4 Ru at a mean 2.96 Å and 3 C at a mean 3.51 Å", "Voronoi_volume_A3": 14.1}, "guest_to_neighbours_A": {"Si": [2.41], "Al": [2.65, 2.65, 2.67, 2.77, 2.81, 2.91], "Ru": [2.77, 2.8, 2.83, 2.94]}, "guest_Voronoi_volume_A3": 15.2, "largest_move_of_the_host_A": 0.26, "guest_Bader_charge_e": -1.39, "guest_Hirshfeld_moment_muB": 0.0, "segregation_energy_eV": -0.78}}, {"form": "in place of Ru, 3.2 Å from the plane", "such_places_per_nm2": 0.61, "r²SCAN": {"site_without_the_guest": {"neighbours": "8 Al at a mean 2.58 Å and 6 Ru at a mean 3.06 Å", "Voronoi_volume_A3": 13.3}, "guest_off_that_site_A": 0.46, "guest_to_neighbours_A": {"Al": [2.46, 2.54, 2.67, 2.7, 2.76, 2.83, 2.85, 2.9], "Ru": [2.5, 2.54, 2.67, 3.08]}, "guest_Voronoi_volume_A3": 13.8, "largest_move_of_the_host_A": 0.26, "guest_Bader_charge_e": -1.22, "guest_Hirshfeld_moment_muB": 0.0, "segregation_energy_eV": -0.54}}, {"form": "in place of Ru, 1.2 Å from the plane (the roomiest site)", "such_places_per_nm2": 0.61, "r²SCAN": {"site_without_the_guest": {"neighbours": "1 C at a mean 2.39 Å, 3 Si at a mean 2.58 Å, 6 Al at a mean 2.77 Å and 4 Ru at a mean 3.22 Å", "Voronoi_volume_A3": 14.6}, "guest_off_that_site_A": 1.02, "guest_to_neighbours_A": {"Al": [2.37, 2.56, 2.66, 2.74, 2.94], "Ru": [2.46, 2.62], "Si": [2.48], "C": [3.25, 3.44, 3.88]}, "guest_Voronoi_volume_A3": 15.0, "largest_move_of_the_host_A": 0.58, "guest_Bader_charge_e": -1.36, "guest_Hirshfeld_moment_muB": 0.0, "segregation_energy_eV": -0.18}}, {"form": "in place of Ru, 3.3 Å from the plane (the tightest site)", "such_places_per_nm2": 0.61, "r²SCAN": {"site_without_the_guest": {"neighbours": "8 Al at a mean 2.55 Å and 6 Ru at a mean 3.00 Å", "Voronoi_volume_A3": 12.9}, "guest_off_that_site_A": 0.38, "guest_to_neighbours_A": {"Al": [2.44, 2.53, 2.67, 2.72, 2.72, 2.73, 2.8, 2.8], "Ru": [2.51, 2.54, 2.82, 3.06]}, "guest_Voronoi_volume_A3": 13.6, "largest_move_of_the_host_A": 0.24, "guest_Bader_charge_e": -1.32, "guest_Hirshfeld_moment_muB": 0.0, "segregation_energy_eV": 0.03}}], "lowest_form": {"segregation_energy_eV": {"r²SCAN": -0.91, "PBEsol": -0.9, "RPBE": -0.85}, "agreement": "The methods agree on the sign. In r²SCAN, PBEsol and RPBE the interface binds the guest. They span 0.06 eV, or 7% of the largest."}, "cohesion": {"method": "The cell is parted between its two materials by 13 Å of vacuum, with a dipole correction, and relaxed. The change in the work of separation is the guest's energy on the faces less that in its lowest form at the interface (Rice and Wang's measure), so a positive one strengthens it and a negative one embrittles it. This is ideal brittle parting, with no plasticity, and it matters only as far as the guest gathers there. r²SCAN relaxed 2 of the potential's forms on the faces. The two materials stay joined at the cell's second interface.", "lab_check": "This sort missed its lab check, of the sign of a guest's effect on adhesion. With the guest in the lowest form that counted on either face, r²SCAN (in some cases r²SCAN+rVV10) had the right sign in 12 of 13 cases where it lowers a measured adhesion, and in 6 of 11 where it raises one (3 of 11 before we found values on oxides' faces unsound, and stopped counting them). With the guest kept on the wire's face those were 9 of 13 and 9 of 11. Most of the measurements are loose, and a bare face can be far more reactive than a real one.", "doubts": ["Some of these results are doubtful; see the notes after them."], "with_the_guest_on_the_face_of_the_wire": {"form": "in place of Ru, 0.2 Å beneath the outermost plane of the face of RuAl", "r²SCAN": {"site_without_the_guest": {"neighbours": "6 Al at a mean 2.58 Å and 4 Ru at a mean 2.98 Å"}, "guest_to_neighbours_A": {"Al": [2.57, 2.57, 2.73, 2.73, 2.75, 2.75], "Ru": [2.74, 2.74, 2.75, 2.76]}, "largest_move_of_the_host_A": 0.25, "guest_Bader_charge_e": -1.26, "guest_Hirshfeld_moment_muB": 0.0, "change_in_work_function_eV": -0.01, "segregation_energy_eV": -2.02}, "PBEsol": {"guest_Hirshfeld_moment_muB": 0.0}, "RPBE": {"guest_Hirshfeld_moment_muB": 0.0}, "change_in_work_of_separation_eV_per_guest": {"r²SCAN": -1.11, "PBEsol": -1.11, "RPBE": -0.99}, "at_this_coverage": {"r²SCAN": {"J_m2": -0.11, "percent_of_the_clean_work": -2.9}}, "agreement": "The methods agree on the sign. In r²SCAN, PBEsol and RPBE it lowers the work of this parting, which isn't the easiest. They span 0.12 eV, or 11% of the largest."}, "with_the_guest_on_the_face_of_the_other_material": {"form": "1.7 Å beyond the outermost plane of the face of SiC, with one Ru site left empty on the other face", "r²SCAN": {"site_without_the_guest": {"neighbours": "6 Al at a mean 2.58 Å and 4 Ru at a mean 2.98 Å"}, "guest_to_neighbours_A": {"Si": [2.36, 2.37, 2.38], "C": [3.05, 3.05, 3.06]}, "largest_move_of_the_host_A": 0.16, "guest_Bader_charge_e": -1.13, "guest_Hirshfeld_moment_muB": 0.05, "change_in_work_function_eV": 0.06, "segregation_energy_eV": -2.44}, "PBEsol": {"guest_Hirshfeld_moment_muB": 0.07}, "RPBE": {"guest_Hirshfeld_moment_muB": 0.05}, "change_in_work_of_separation_eV_per_guest": {"r²SCAN": -1.53, "PBEsol": -1.73, "RPBE": -1.8}, "at_this_coverage": {"r²SCAN": {"J_m2": -0.15, "percent_of_the_clean_work": -4.0}}, "agreement": "The methods agree on the sign. In r²SCAN, PBEsol and RPBE it lowers the work of separation of the interface. They span 0.27 eV, or 15% of the largest."}, "notes_on_the_results": {"doubts": ["In r²SCAN, PBEsol and RPBE, on the faces, the cell without the guest is magnetic, and the guest can change its moments."]}}, "structure": {"about": "The lowest form at the interface, relaxed in r²SCAN, in Å, from the guest outwards. The interface is normal to z.", "cell": [[-8.948, 8.436, 0.0], [-5.965, -12.655, 0.0], [-0.541, -0.177, 22.971]], "atoms": "P 0.00 0.00 0.00; Si 0.30 0.29 2.39; Ru -2.44 -0.07 -0.02; Al -1.13 2.17 -0.10; Al -1.15 -0.09 -2.27; Al -1.25 -2.29 -0.05; Ru 0.46 1.87 -1.95; Al 2.06 2.00 0.01; Al 2.02 -0.12 -2.08; Al 1.92 -2.18 -0.06; Ru 0.41 -2.15 -1.96; C -1.41 0.72 2.99; C 0.81 -1.40 2.99; Si -2.67 -0.56 2.33; Si -0.42 -2.68 2.42; Ru 3.61 -0.29 0.60; C 1.53 1.58 2.98; Ru -2.54 2.04 -2.10; Si 2.54 -1.80 2.36; Si -1.97 2.46 2.39; Ru -2.52 -2.21 -2.14; Ru 0.55 4.05 0.09; Si 0.99 3.31 2.34; Ru 0.48 -0.12 -4.15; Si 3.27 1.21 2.41; Ru 0.31 -4.23 0.52; C -2.16 -2.26 3.01; Ru 3.46 1.94 -2.02; Al -3.97 -2.12 -0.09; Ru 3.46 -2.17 -1.98; Al -4.04 -0.06 -2.07; Al -4.04 2.08 -0.06; Al -1.02 4.12 -2.04; Al -1.02 2.00 -4.19; C 3.79 -0.53 2.95; Ru -2.47 4.14 0.26; C -0.70 3.63 3.12; Al -1.02 -2.19 -4.21; Al -1.04 -4.32 -1.99; Ru -2.57 -0.09 -4.24; Al 1.91 4.07 -2.10; Al 1.95 1.99 -4.16; Al 1.95 -2.20 -4.13; Al 1.93 -4.26 -1.96; Ru -2.68 -4.35 0.10; Si -1.42 0.70 4.90; Si 0.81 -1.41 4.89; C 0.09 -4.39 2.94; Al 4.93 2.02 -0.02; Al 4.98 -0.10 -1.94; C -4.35 -0.19 3.12; Si 1.54 1.56 4.90; Ru 3.48 4.11 0.02; Ru 3.48 -0.11 -4.14; Si -3.39 -3.54 2.31; Ru -5.42 -0.06 0.17; Ru 3.36 -4.27 0.34; C 3.09 -3.52 2.87; C -3.71 2.72 3.03; Al 5.07 -2.23 -0.05; Si -4.95 1.40 2.35; Si 1.87 -4.83 2.32; C -0.91 -1.01 5.52; Si -2.17 -2.27 4.89; Ru 0.45 4.08 -4.15; Si -1.24 5.24 2.35; C 2.06 -0.15 5.50; C -0.17 1.95 5.56; C 2.29 4.48 3.07; Ru 0.45 -4.28 -4.09; C 4.55 2.41 3.02; Si 5.51 -1.02 2.39; Al -4.02 4.16 -1.97; Al -4.04 2.04 -4.19; Si -0.69 3.64 4.95; Si 4.02 4.10 2.32; Si 3.78 -0.56 4.88; Si -1.24 -5.60 2.37; Si -5.62 -1.31 2.34; Al -4.02 -2.21 -4.23; Al -3.99 -4.34 -2.13; Ru -5.48 -2.21 -2.12; Al -0.98 6.27 -0.07; Ru -2.53 4.13 -4.14; Si -4.03 4.40 2.26; Al -1.01 -0.09 -6.30; C 1.33 -3.12 5.45; Al 1.94 6.15 -0.16; C -3.14 1.09 5.55; Ru -2.51 -4.32 -4.17; Al -1.04 -6.47 -0.09; Si 0.08 -4.40 4.88; Al 1.96 -0.09 -6.27; Ru 0.44 6.23 -2.11; Si -4.39 -0.17 4.95; Ru 0.47 2.01 -6.30; C -5.14 -3.08 2.92; Ru 0.48 -2.20 -6.31; Ru 0.48 -6.38 -2.03; Si -3.67 2.76 4.90; C -2.95 -5.23 3.03; Al 1.95 -6.45 0.00; Si 3.07 -3.56 4.83; Al 4.97 4.10 -2.05; Ru 3.45 4.08 -4.14; Al 4.96 2.00 -4.16; C 2.81 2.79 5.54; Al 4.93 -2.21 -4.15; Si 1.76 6.14 2.40; Ru 3.44 -4.28 -4.11; Ru -5.51 -0.08 -4.15; C -1.65 -3.97 5.51; Si 6.28 2.01 2.36; C -3.90 -1.88 5.54; Ru -2.50 6.26 -2.04; Ru 6.45 1.98 -2.03; Si 2.30 4.49 4.93; Ru -2.51 2.03 -6.30; Si 4.54 2.39 4.90; C -2.95 5.75 3.03; Ru -2.51 -2.20 -6.31; Al -6.86 -2.13 -0.08; C 0.02 6.56 2.99; Ru -2.51 -6.45 -2.11; C -2.44 4.05 5.53; C 4.28 -2.27 5.48; C 0.56 4.90 5.55; Ru 3.45 2.00 -6.27; Ru 3.41 -2.20 -6.26; C 5.04 0.68 5.49; Al -4.03 -0.09 -6.31; Ru 3.42 -6.35 -2.04; C 2.28 -6.52 2.99; Si -0.92 -1.01 7.41; Al -1.03 6.21 -4.20; Al -1.04 4.12 -6.28; Ru 6.44 -0.11 -4.13; Al -1.03 -4.31 -6.25; Si -0.17 1.95 7.44; Si 2.06 -0.17 7.41; Al -1.01 -6.43 -4.16; Si -5.15 -3.11 4.85; Al 1.96 4.11 -6.25; Al 1.96 6.21 -4.19; Si -2.93 -5.23 4.91; Al 1.95 -4.32 -6.22; Al 1.95 -6.40 -4.17; C -0.71 -7.30 3.00; Al 4.95 -0.11 -6.28; C 0.33 0.25 8.04; Si -2.93 5.74 4.90; Si 1.33 -3.13 7.38; Si -3.15 1.10 7.42; Si 1.01 -7.78 2.31; Si 0.05 6.58 4.88; C 0.57 -6.08 5.52; C -6.14 0.25 5.53; Ru 0.56 8.32 0.07; C 3.54 -5.24 5.49; Si 2.81 2.79 7.43; Al -7.00 -2.21 -4.18; Si 2.29 -6.51 4.88; Ru 0.49 -0.10 -8.44; C -0.40 -2.71 8.01; C -2.64 -0.60 8.04; Al -4.01 4.13 -6.26; Ru 0.50 -8.54 0.09; Si -0.40 8.25 2.28; Si -1.66 -3.98 7.41; Si -3.90 -1.87 7.43; C -1.91 2.35 8.05; Al -4.01 -4.32 -6.27; C 2.55 -1.86 8.00; Ru -5.52 -2.21 -6.28; Al -1.01 8.36 -1.98; C -4.67 -4.80 5.50; Al -1.01 2.01 -8.41; C 1.08 3.22 8.05; C 3.30 1.08 8.06; Al -1.00 -2.20 -8.44; Si -2.42 4.04 7.41; Ru -2.50 -0.10 -8.42; Si -0.69 -7.32 4.89; Si 4.28 -2.28 7.39; Ru 0.49 6.21 -6.27; Al 1.94 2.01 -8.42; Ru -2.38 8.55 0.53; Si 0.57 4.91 7.42; Al 1.97 -2.22 -8.44; Al 4.95 4.10 -6.23; Al 2.00 -8.51 -2.00; Ru 0.44 -6.43 -6.25; Si 5.04 0.66 7.41; C -1.68 7.00 5.50; Ru 3.43 -0.08 -8.41; C -2.41 -6.91 5.56; Ru -2.53 6.23 -6.27; Ru 6.43 2.00 -6.28; C -6.90 -2.71 5.49; Ru 0.45 8.33 -4.17; Ru -2.50 -6.44 -6.28; Ru 0.49 4.11 -8.42; Ru 0.45 -4.31 -8.34; C -2.16 8.70 2.91; C -3.40 -3.57 8.05; Al -3.96 2.01 -8.37; Ru 0.48 -8.53 -4.12; C -4.88 1.51 8.01; C 1.82 -4.81 8.02; Al -4.04 -2.19 -8.36; Ru 3.44 -6.41 -6.27; Si 0.58 -6.08 7.42; Si -6.13 0.25 7.42; C -1.17 5.29 8.04; Si 3.55 -5.24 7.39; Ru -2.53 -4.28 -8.38; Ru -2.53 4.17 -8.45; C 5.54 -1.03 8.02; Al 4.86 -2.20 -8.32; C 4.06 4.04 8.05; C -1.14 -5.65 8.07; C -5.65 -1.46 8.04; Ru 3.47 4.08 -8.36; Si 0.32 0.23 9.93; Al 4.96 1.99 -8.38; Si -4.66 -4.81 7.40; C 1.57 -9.44 3.03; Ru 3.44 -4.34 -8.37; Ru -5.51 -0.07 -8.39; C -4.16 4.46 8.00; Si -2.17 8.69 4.86; Si -0.41 -2.69 9.91; C 1.82 6.17 8.03; Si -2.66 -0.60 9.93; Si -1.68 6.99 7.41; C 6.28 1.94 8.02; Si -1.93 2.36 9.94; Si 2.55 -1.91 9.90; Al -0.98 6.23 -8.28; Si -2.41 -6.91 7.44; Al -0.98 -0.08 -10.41; Si -6.89 -2.71 7.39; Al -1.04 8.32 -6.28; Si 1.09 3.24 9.94; Si 3.32 1.03 9.98; C -0.18 -9.01 5.52; Ru 6.43 -0.13 -8.44; Al 2.01 6.23 -8.36; Al 1.94 -0.20 -10.45; Al -1.05 -6.42 -8.41; Al 1.88 -6.43 -8.29; C 0.84 -1.43 10.56; C -1.40 0.67 10.61; Si 1.56 -9.44 4.90; Al 1.95 -8.53 -6.25; C 1.55 1.53 10.58; Ru 0.52 -2.31 -10.61; Ru 0.54 2.05 -10.75; C -2.15 -2.30 10.50; Ru -2.53 2.08 -10.50; Ru -2.46 -2.18 -10.57; Si -3.41 -3.59 9.96; Al -7.00 -2.22 -8.38; Si -4.88 1.52 9.93; C -0.64 3.57 10.57; Al -4.00 -0.05 -10.44; Si 1.85 -4.83 9.93; C 3.81 -0.69 10.54; C 1.08 -7.78 8.05; Al -0.94 4.11 -10.46; Al -1.07 -4.35 -10.39; Ru 3.42 2.01 -10.63; Si -1.17 5.31 9.96; C -4.38 -0.18 10.48; Ru 3.58 -2.25 -10.55; Al 1.92 -4.31 -10.35; Al 2.06 4.18 -10.39; Si 5.54 -1.07 9.93; Si 4.04 4.06 9.93; C -3.64 2.79 10.53; Al 4.88 -0.10 -10.43; Si -5.61 -1.47 9.95; C -0.44 8.26 8.02; C 0.13 -4.37 10.66; C 3.09 -3.57 10.52; Si -1.15 -5.67 9.98; Si -4.14 4.48 9.88; Si -0.18 -9.01 7.41; C 2.33 4.52 10.58; C 4.52 2.36 10.62; Ru 0.47 8.33 -8.38; Si 1.80 6.18 9.92; Si 6.29 1.92 9.90; Al -4.10 4.01 -10.51; Ru 0.46 -8.56 -8.36; Al -4.03 -4.28 -10.44; Ru -5.44 -2.19 -10.48; C -2.88 -5.27 10.57; C -5.15 -3.19 10.56; Ru 0.47 6.30 -10.43; Al 4.99 4.12 -10.35; Ru -2.47 6.11 -10.36; C -2.89 5.70 10.52; Ru 0.43 -6.46 -10.50; C 0.07 6.59 10.50; C 2.35 -6.52 10.50; Ru 6.44 1.95 -10.64; Ru 3.28 -6.42 -10.37; Si 1.10 -7.78 9.96; Ru 3.39 6.26 -10.55; C -0.64 -7.39 10.53; Si -0.45 8.26 9.91; Al -1.04 8.32 -10.45; Al 1.93 -8.58 -10.37; C -2.21 8.68 10.55; C 1.58 -9.52 10.61"}, "notes_on_the_results": {"doubts": ["In r²SCAN, at the interface, the cell without the guest is magnetic, which may be an artefact."]}, "run_times": ["relaxations with the learned potential PET-MAD, which propose the guest's sites, 3 runs (128 to 316 atoms): 92 to 940 s each on 16 vCPUs (AMD EPYC, Intel Xeon).", "r²SCAN relaxation, 3 runs (128 atoms): 60 to 247 s each on 8 vCPUs (AMD EPYC).", "r²SCAN single point, with a search for lower electronic states, in the DFT code, 2 runs (128 atoms): 162 to 281 s each on 16 vCPUs (AMD EPYC).", "PBEsol stresses of the perfect crystal, for its lattice, in the DFT code (2 atoms): 5 s on 16 vCPUs (AMD EPYC).", "PBEsol single point, with a search for lower electronic states, in the DFT code (128 atoms): 87 s on 16 vCPUs (AMD EPYC).", "PBEsol single point, with a search for lower electronic states, in the DFT code, 4 runs (128 to 316 atoms): 22 to 45 s each on one H100.", "RPBE stresses of the perfect crystal, for its lattice, in the DFT code (2 atoms): 5 s on 16 vCPUs (AMD EPYC).", "RPBE single point, with a search for lower electronic states, in the DFT code (128 atoms): 113 s on 16 vCPUs (AMD EPYC).", "RPBE single point, with a search for lower electronic states, in the DFT code, 4 runs (128 to 316 atoms): 21 to 52 s each on one H100.", "r²SCAN relaxation, 3 runs (316 atoms): 16 to 52 s each on one H200.", "r²SCAN relaxation, 12 runs (316 atoms): 265 to 649 s each on 16 vCPUs (AMD EPYC, Intel Xeon).", "r²SCAN single point, with a search for lower electronic states, in the DFT code, 4 runs (128 to 316 atoms): 28 to 324 s each on one H200.", "r²SCAN single point, with a search for lower electronic states, in the DFT code, 15 runs (128 to 432 atoms): 31 to 188 s each on one H100.", "PBEsol single point, with a search for lower electronic states, in the DFT code, 2 runs (316 atoms): 38 to 41 s each on one H200.", "RPBE single point, with a search for lower electronic states, in the DFT code, 2 runs (316 atoms): 34 to 41 s each on one H200.", "r²SCAN relaxation, 6 runs (316 to 432 atoms): 22 to 70 s each on one H100."]}